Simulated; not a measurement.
{"formula": "RbAgThSe3", "space_group": "Cmcm", "property": "electric field gradients and quadrupole couplings", "method": {"name": "r²SCAN+rVV10", "program": "dft", "known_error": "In our tests on 74 crystals, 83 quadrupole couplings of various elements lay typically 10% from the measured ones, and within 25% four times in five, though small ones can be far off."}, "notes": ["The gradients are for atoms at rest. Vzz is the tensor's principal value of largest size. A coupling is the size of eQVzz/h, for the isotope's tabulated quadrupole moment Q (Stone, IAEA, INDC(NDS)-0833, 2021). A site's number counts its element's sites in the structure's order.", "Spin–orbit coupling is left out, which can move the gradients at and beside Th. In our tests it moved some heavy elements' by next to nothing, and Bi's in Bi₂Se₃ by over half.", "We haven't compared a gradient at Th with measurement, so the known error doesn't cover it.", "The remaining notes are on the crystal's structure and ground state.", "r²SCAN+rVV10 puts Cu's and Ag's filled d levels too high, so such a compound's gap is typically 0.6 to 1.1 eV too narrow, and can close."], "caution": "Some of these results are doubtful; see the notes after them.", "values": {"sites": {"Rb": {"Vzz_1e21_V_per_m2": 1.01, "asymmetry": 0.15, "Vzz_axis": "along a", "isotope": "87Rb", "quadrupole_coupling_size_MHz": 3.24, "highest_NQR_line_MHz": 1.63}, "Ag": {"Vzz_1e21_V_per_m2": -2.69, "asymmetry": 0.11}, "Th": {"Vzz_1e21_V_per_m2": 12.0, "asymmetry": 0.97, "isotope": "229Th", "quadrupole_coupling_size_MHz": 904, "highest_NQR_line_MHz": 240}, "Se1": {"Vzz_1e21_V_per_m2": -8.15, "asymmetry": 0.84}, "Se2": {"Vzz_1e21_V_per_m2": 12.5, "asymmetry": 0.07}}}, "structure": {"cell": {"a": 4.315, "b": 14.827, "c": 11.043}, "sites": [["Rb", "4c", 0, 0.2537, 0.25], ["Ag", "4c", 0, 0.5389, 0.25], ["Th", "4a", 0, 0, 0], ["Se", "4c", 0, 0.9324, 0.25], ["Se", "8f", 0, 0.3704, 0.5467]], "relaxed_in": "r²SCAN+rVV10", "starting_structure": "a calculated one from the Open Quantum Materials Database"}, "ground_state": {"method": "r²SCAN+rVV10", "program": "dft", "energy_above_hull_meV_per_atom": 0, "magnetic_order": "none"}, "notes_on_the_results": {"notes": ["Where the asymmetry is near 1, Vzz's sign and axis say little."]}, "run_times": {"this_property": ["r²SCAN+rVV10 single point with electric field gradients (12 atoms, 120 k-points): 47 s on 4 vCPUs (Intel Xeon)."]}}